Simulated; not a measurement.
{"formula": "Ag2GaAlO4", "space_group": "I-4", "property": "infrared spectrum", "method": {"name": "r²SCAN, from the harmonic vibrations at Γ and the Born charges", "program": "dft", "known_error": "In our tests of r²SCAN on 200 measured infrared and Raman lines of 41 crystals, half of the frequencies were within 1.6% and nine in ten within 7%, soft ones worst, but no intensity was compared with a measurement."}, "notes": ["By symmetry, the optical modes are 3A, seen in Raman spectra alone; and 6B + 6E, seen in both Raman and infrared spectra.", "Only a few kinds of bond are examined in naming a mode's motion, so it may also stretch others.", "The lines are at their harmonic, transverse frequencies. Stability away from Γ wasn't calculated. Intensities are areas, averaged over directions and for a mole of the formula as it's written. A relative one has the largest as 100, and is null where symmetry forbids the line. Brackets give the direction of the field that is absorbed. Only the main shares of the kinetic energy are given.", "The remaining notes are on the crystal's structure and ground state.", "r²SCAN puts Cu's and Ag's filled d levels too high, so such a compound's gap is typically 0.8 to 1.5 eV too narrow, and can close."], "caution": "Some of these results are doubtful; see the notes after them.", "structure": {"cell": {"a": 5.042, "c": 8.234}, "sites": [["Ag", "2a", 0, 0, 0], ["Ag", "2c", 0, 0.5, 0.25], ["Ga", "2b", 0, 0, 0.5], ["Al", "2d", 0, 0.5, 0.75], ["O", "8g", 0.1529, 0.2563, 0.6285]], "relaxed_in": "r²SCAN", "starting_structure": "a calculated one from the Alexandria database"}, "values": {"infrared_active_lines": 12, "strongest_line_cm-1": 771, "its_intensity_km_per_mol": 1201, "total_intensity_km_per_mol": 4314, "highest_polar_longitudinal_frequency_cm-1": 826, "lines": [{"frequency_cm-1": 54, "symmetry": "B (∥ c)", "relative_intensity": 0, "raman_active": true, "kinetic_energy": "Ag 98%"}, {"frequency_cm-1": 57, "symmetry": "E (⊥ c)", "relative_intensity": 0, "raman_active": true, "kinetic_energy": "Ag 88%"}, {"frequency_cm-1": 66, "symmetry": "B (∥ c)", "relative_intensity": 4, "raman_active": true, "kinetic_energy": "Ag 44%, Ga 26%, O 21%"}, {"frequency_cm-1": 136, "symmetry": "E (⊥ c)", "relative_intensity": 7, "raman_active": true, "kinetic_energy": "Ag 42%, Ga 32%, O 17%"}, {"frequency_cm-1": 234, "symmetry": "E (⊥ c)", "relative_intensity": 15, "raman_active": true, "kinetic_energy": "O 83%"}, {"frequency_cm-1": 280, "symmetry": "B (∥ c)", "relative_intensity": 36, "raman_active": true, "kinetic_energy": "O 64%, Ga 35%"}, {"frequency_cm-1": 309, "symmetry": "E (⊥ c)", "relative_intensity": 32, "raman_active": true, "kinetic_energy": "O 46%, Ga 26%, Al 26%"}, {"frequency_cm-1": 330, "symmetry": "A", "relative_intensity": null, "raman_active": true, "kinetic_energy": "O 100%"}, {"frequency_cm-1": 373, "symmetry": "B (∥ c)", "relative_intensity": 10, "raman_active": true, "kinetic_energy": "O 63%, Al 33%"}, {"frequency_cm-1": 449, "symmetry": "A", "relative_intensity": null, "raman_active": true, "kinetic_energy": "O 100%"}, {"frequency_cm-1": 507, "symmetry": "B (∥ c)", "relative_intensity": 0, "raman_active": true, "kinetic_energy": "O 60%, Al 26%"}, {"frequency_cm-1": 523, "symmetry": "E (⊥ c)", "relative_intensity": 94, "raman_active": true, "kinetic_energy": "O 53%, Al 33%"}, {"frequency_cm-1": 762, "symmetry": "B (∥ c)", "relative_intensity": 60, "raman_active": true, "kinetic_energy": "O 74%, Al 24%", "motion": "stretches Al–O"}, {"frequency_cm-1": 771, "symmetry": "E (⊥ c)", "relative_intensity": 100, "raman_active": true, "kinetic_energy": "O 74%, Al 24%", "motion": "stretches Al–O"}, {"frequency_cm-1": 786, "symmetry": "A", "relative_intensity": null, "raman_active": true, "kinetic_energy": "O 100%", "motion": "stretches Ga–O and Al–O"}]}, "ground_state": {"method": "r²SCAN", "program": "dft", "energy_above_hull_meV_per_atom": 90, "magnetic_order": "none"}, "notes_on_the_results": {"notes": ["The second strongest line, at 523 cm⁻¹, is 94% as strong as the strongest, so a small error could make them change places.", "The Born charges, as means over directions and each element's atoms, are 1.32 for Ag, 2.86 for Ga, 2.67 for Al and −2.04 for O."]}, "run_times": {"this_property": ["r²SCAN DFPT Γ-point phonons, permittivity and Born charges with their ground state (8 atoms, 6×6×6 k-mesh, further k-points of its own for the field's response): 46 s on 16 vCPUs (AMD EPYC)."]}}